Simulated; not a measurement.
{"formula": "Pd4Ag3Bi2", "space_group": "P-3m1", "property": "plasma frequency and Fermi velocity", "method": {"name": "r²SCAN", "program": "The DFT code and BoltzTraP2 26.3.1", "known_error": "In our tests on 28 metals, its plasma frequencies missed the measured ones by 13% in the median and were mostly too high, most of all in the magnets Fe and FeSn, at 1.7 and 2.6 times the measured."}, "notes": ["BoltzTraP2 interpolated the bands from 429 irreducible k-points. The sums over the Fermi surface are at 300 K, without spin–orbit coupling. The plasma frequency is Drude's, unscreened. All electrons are taken to have one mean free path λ, which isn't calculated. Correlations that make electrons heavier are left out."], "structure": {"cell": {"a": 4.639, "c": 8.754}, "sites": [["Pd", "2c", 0, 0, 0.3352], ["Pd", "2d", "1/3", "2/3", 0.1119], ["Ag", "1a", 0, 0, 0], ["Ag", "2d", "1/3", "2/3", 0.4454], ["Bi", "2d", "1/3", "2/3", 0.7842]], "relaxed_in": "r²SCAN", "starting_structure": "a calculated one from the Alexandria database"}, "values": {"plasma_frequency_eV": 5.27, "rms_fermi_velocity_1e5_m_per_s": 7.73, "resistivity_times_mean_free_path_1e-16_ohm_m2": 14.1, "lowest_plasma_frequency_eV": 4.23, "highest_plasma_frequency_eV": 5.72, "resistivity_times_mean_free_path_along_best_axis_1e-16_ohm_m2": 11.9, "resistivity_times_mean_free_path_along_worst_axis_1e-16_ohm_m2": 22.4}, "ground_state": {"method": "r²SCAN", "program": "dft", "energy_above_hull_meV_per_atom": 47, "magnetic_order": "none"}, "notes_on_the_results": {"notes": ["The plasma frequency is 5.72 eV in the ab plane and 4.23 along c, with a root mean square of 5.27. On their own k-mesh, these sums have 0.32 states per eV and atom at the Fermi level.", "The resistivity times λ is 11.9 × 10⁻¹⁶ Ω m² in the ab plane and 22.4 along c, with a harmonic mean of 14.1."]}, "run_times": {"this_property": ["r²SCAN single point with band energies (9 atoms, 375 k-points, bands at 69 k-points): 16 s on 4 vCPUs (AMD EPYC).", "r²SCAN single point with band energies, 4 runs (9 atoms, 375 k-points): from 16 s (bands at 161 k-points) to 64 s (bands at 320 k-points) on 16 vCPUs, summing to 2.2 min.", "BoltzTraP2, band interpolation and Boltzmann transport, 3 runs (9 atoms, 5 bands): from 8 s (69 irreducible k-points) to 10 s (429 irreducible k-points) on 4 vCPUs (Intel Xeon), summing to 26 s.", "Together these used 39 vCPU-minutes."]}}